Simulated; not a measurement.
{"formula": "Mg2SiO4", "space_group": "Fd-3m", "property": "band gap under pressure", "method": {"name": "r²SCAN, from cells of slightly less and more volume with the shape and atoms relaxed, at 0 K", "program": "dft", "known_error": "In our tests of r²SCAN on nine mostly stiff crystals without moments, the gap's dE/d ln V was on average 1.0 eV from the measured one and its dE/dP 7 meV per GPa, though a soft crystal's error per GPa can be many times that."}, "notes": ["The remaining notes are on the crystal's structure and ground state.", "A real form can lie above another if it is made at high pressure or temperature. DFT can also misrank two forms, as r²SCAN puts rutile above anatase, and hcp Co above bcc.", "The gap in r²SCAN is typically 20 to 30% too narrow, by our tests."], "values": {"gap_slope_with_pressure_meV_per_GPa": 55.7, "gap_slope_with_log_volume_eV": -10.7, "least_direct_gap_slope_with_log_volume_eV": -11.0, "hydrostatic_bulk_modulus_GPa": 192}, "measured": ["The measured bulk modulus is 185 GPa, by Brillouin spectroscopy, on a single crystal (Jackson et al., American Mineralogist, 2000).", "Crystals usually soften as they warm, so a modulus that is measured at room temperature tends to lie below the true one at 0 K.", "Measured: bulk modulus 166 GPa (ringwoodite, adiabatic, hydrous with 2.30 wt% H2O, Brillouin).", "Measured: bulk modulus 184 GPa (single crystal, single-crystal X-ray compression).", "Measured: bulk modulus 184 GPa (spinel, 300 K)."], "structure": {"origin_choice": 2, "cell": {"a": 8.061}, "sites": [["Mg", "16c", 0, 0, 0], ["Si", "8b", 0.375, 0.375, 0.375], ["O", "32e", 0.2558, 0.2558, 0.2558]], "relaxed_in": "r²SCAN", "starting_structure": "a calculated one from the Materials Project"}, "ground_state": {"method": "r²SCAN", "program": "dft", "energy_above_hull_meV_per_atom": 55, "band_gap_eV": 5.96, "magnetic_order": "none"}, "notes_on_the_results": {"notes": ["With 2% less and more volume (steps of 0.02 in ln V), and the shape and atoms relaxed, the pressure changes by +4.00 and −3.67 GPa, which is a bulk modulus of 192 GPa.", "The r²SCAN gap changes by +214 meV when squeezed and by −213 meV when stretched, so dE/d ln V is −10.67 eV and dE/dP is 55.7 meV per GPa.", "The least direct gap changes by +222 meV when squeezed and by −218 meV when stretched, so its dE/d ln V is −11.00 eV and its dE/dP is 57.4 meV per GPa.", "The remaining notes are on the crystal's structure and ground state.", "The crystal lies 55 meV per atom above another structure of this formula, a measured one (COD 9014297) in space group Pnma."]}, "run_times": {"this_property": ["r²SCAN relaxation in a fixed cell, 3 runs (14 atoms, 7×7×7 k-mesh): from 9 s (1 step) to 19 s (3 steps) on 4 vCPUs (Intel Xeon), summing to 45 s.", "r²SCAN single point with band energies, 3 runs (14 atoms, 4×4×4 k-mesh): from 5 s (bands at 24 k-points) to 5 s (bands at 23 k-points) on 4 vCPUs (Intel Xeon), summing to 15 s.", "Together these used 4.0 vCPU-minutes."]}}